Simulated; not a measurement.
{"material": "amorphous SiO₂/largely crystalline HfO₂ with an oxide layer of 50% Ac and 50% Zr", "family": "dipole layers between amorphous silica and largely crystalline hafnia", "design": {"dopant": "Zr", "codopant": "Ac", "share": 50}, "added_cations_1e14_per_cm2": {"Ac": 3.63, "Zr": 3.63}, "method": "Learned potentials made this structure. NEP89 quenched the two films, and PET-MAD relaxed them, and then, with every mass set to 25 u, melted the middle of the stack at 5000 K, held it at 3200 K for 4.5 ps, cooled it to 1400 K in 9 ps and then to 100 K, and relaxed it. r²SCAN at 500 eV (PAW, Γ point, dipole correction) then relaxed it for up to 12 steps, towards 0.12 eV/Å. Atoms tagged 0 stayed where the potentials put them, and those tagged 2 moved as one body. The undoped stacks' and crystalline oxides' values were calculated beforehand in the DFT code, with the same PAW files. A threshold shift is the vacuum step of a blank, which is the same stack with a layer of HfO₂, less this stack's.", "check_against_measurements": "This method missed its check: for six elements, differences between mean shifts were 0.32 V off, where 0.25 was allowed and predicting no change gives 0.44. That supports a large change's direction, and not its size. The other quantities are unchecked. No measured shift was compared for Ac. No measured shift was compared for Zr.", "limits": "There is no silicon channel, gate metal or fixed charge, and the layer was put at the interface by hand. The potentials have no explicit long-range electrostatics. PET-MAD's energies favour large dipoles more than r²SCAN's do, so it probably exaggerates differences between layers. The slab's free faces can set its gap. The melt's height is fixed by an assumed volume for each oxide, which the added thickness mostly repeats.", "note": "This is one small glass. Its step scatters from glass to glass by 0.6 to 1.2 V, depending on the layer, so only the mean of many is a prediction. A state's shares are as the DFT code divides it among the atoms, and another division would give other shares.", "zero_of_the_shifts": "The blank only adds HfO₂ to HfO₂, which should shift nothing, yet its vacuum step lies 0.26 ± 0.05 V from that of the stack with no layer, for an unknown cause. So the zero of these shifts is unsure by about that much, and those from the blank were mostly more negative than the measured ones.", "threshold_shift_of_all_cells_V": {"mean": -0.488, "standard_error": 0.071, "cells": 126, "mean_from_the_stack_with_no_layer": -0.225}, "r2SCAN": {"vacuum_step_hafnia_less_silica_eV": -0.117, "slab_gap_eV": 4.051, "highest_filled_state_shares": {"O": 0.95, "Si": 0.0, "Hf": 0.03, "Ac": 0.02, "Zr": 0.01}, "lowest_empty_state_shares": {"O": 0.64, "Si": 0.12, "Hf": 0.03, "Ac": 0.13, "Zr": 0.07}, "threshold_shift_V": -1.807, "largest_force_left_eV_per_angstrom": 1.174, "dopants": {"Ac": {"effective_coordination_number": 5.19, "oxygen_bond_angstrom": 2.527, "share_of_its_oxygens_on_Si": 0.33, "share_of_its_oxygens_on_Hf": 0.67}, "Zr": {"effective_coordination_number": 4.85, "oxygen_bond_angstrom": 2.051, "share_of_its_oxygens_on_Si": 0.32, "share_of_its_oxygens_on_Hf": 0.68}}, "Si_O_Si_bridges": 43, "oxygens_on_one_Si": 10, "O_O_bonds": 0}, "structure_from_the_learned_potentials": {"cell_angstrom": [10.5, 10.5, 30.0], "elements": "O O O O O Si O Si O O O O Si O Si O Si O Si O O O O Si O Si Si Si O Si O O O Si O Si Si O Si Si O O Si O O Si O Si O O O O O O O Si Si O O O O Si O O O O O O Si O O Si O O O O Hf O Hf Hf Hf Hf O O O O O O O Hf O O O O O O Hf O Hf Hf O O O O O O Hf O O O O Hf O Hf O O O Hf O Hf O O O O Hf O O O O O Hf Hf Hf O O Hf Hf O O Hf O Hf Hf Hf O O Ac O O Zr Zr Ac O Zr O O O O O O O Ac Zr O O Ac", "tags": "1110100010101001100111111110100100011111110100100011001110100000010000101121112222212122212111212212111121221121212122222211221222121111121121121111111111111111111111", "positions_angstrom": [[3.342, 2.263, 9.993], [2.671, 7.841, 10.258], [5.916, 5.446, 12.108], [7.817, 4.798, 8.235], [1.734, 4.226, 11.264], [1.522, 1.25, 6.485], [5.402, 3.393, 7.978], [4.64, 0.647, 6.616], [2.332, 5.781, 17.107], [2.52, 8.545, 5.665], [4.441, 4.739, 9.999], [1.077, 5.396, 6.965], [4.14, 0.888, 9.566], [9.558, 6.74, 8.197], [8.636, 4.002, 7.079], [9.446, 0.8, 9.175], [2.738, 8.051, 11.875], [3.071, 0.876, 6.371], [10.462, 2.067, 8.838], [3.34, 9.462, 12.396], [1.21, 7.888, 12.4], [7.668, 6.681, 10.12], [6.405, 3.112, 11.039], [0.061, 4.107, 11.118], [9.877, 4.192, 12.546], [10.332, 8.816, 12.594], [6.509, 1.582, 11.567], [1.106, 8.886, 6.382], [6.32, 8.051, 11.796], [4.436, 5.568, 5.983], [0.708, 10.421, 5.922], [0.173, 2.67, 10.304], [4.964, 9.688, 5.982], [10.241, 6.297, 6.777], [1.336, 2.779, 5.879], [9.832, 3.446, 16.987], [5.532, 6.931, 12.676], [7.979, 1.032, 11.34], [5.25, 4.228, 11.308], [8.99, 0.044, 10.509], [3.857, 7.021, 12.572], [9.763, 5.093, 10.1], [2.011, 4.146, 6.511], [10.216, 9.994, 11.433], [1.316, 8.785, 8.009], [4.153, 4.334, 8.463], [2.348, 1.729, 12.379], [5.995, 3.208, 6.454], [0.04, 7.7, 5.999], [4.352, 5.691, 7.604], [7.008, 3.156, 15.429], [9.258, 1.907, 16.991], [7.597, 3.036, 6.348], [9.241, 5.176, 6.11], [3.024, 10.237, 9.554], [2.735, 2.959, 11.402], [7.798, 7.957, 11.103], [9.753, 3.099, 7.82], [8.058, 9.252, 10.177], [5.626, 4.54, 5.589], [3.855, 8.33, 7.904], [4.02, 8.399, 6.274], [4.667, 7.1, 5.538], [5.421, 1.825, 5.85], [1.115, 1.322, 8.03], [5.203, 0.746, 10.868], [2.792, 3.655, 7.865], [5.012, 0.698, 8.2], [2.661, 8.774, 8.926], [3.067, 4.83, 5.469], [4.103, 3.472, 12.189], [8.626, 5.834, 9.165], [0.093, 0.368, 18.796], [0.154, 3.382, 18.461], [2.168, 1.996, 24.529], [5.608, 0.281, 20.866], [5.46, 1.536, 19.226], [5.707, 8.294, 20.477], [7.418, 8.394, 24.102], [2.166, 5.808, 23.007], [0.417, 8.395, 24.105], [0.418, 3.144, 24.104], [7.418, 6.921, 22.714], [9.105, 0.371, 20.891], [0.417, 9.646, 22.52], [9.144, 8.383, 20.422], [0.418, 1.672, 22.715], [5.668, 7.249, 24.528], [0.418, 4.396, 22.522], [7.353, 9.512, 20.382], [9.165, 9.688, 24.476], [2.131, 0.934, 16.488], [2.192, 4.941, 20.691], [0.348, 5.975, 19.01], [9.166, 1.996, 24.528], [8.558, 7.25, 15.517], [3.918, 8.394, 24.105], [7.416, 1.671, 22.714], [6.382, 4.339, 17.092], [5.667, 5.808, 23.006], [5.041, 8.799, 16.142], [9.079, 3.099, 20.469], [5.667, 5.617, 20.88], [7.368, 8.187, 18.37], [2.167, 7.247, 24.531], [2.193, 0.17, 20.911], [5.666, 0.558, 23.004], [9.167, 7.247, 24.53], [1.845, 8.296, 20.099], [10.387, 8.181, 17.919], [3.915, 4.394, 22.523], [0.436, 9.732, 20.406], [7.417, 9.645, 22.518], [1.797, 7.315, 18.225], [3.915, 9.644, 22.521], [4.619, 4.273, 16.04], [2.165, 9.689, 24.479], [2.166, 0.559, 23.005], [0.418, 6.922, 22.715], [9.167, 0.559, 23.003], [5.667, 1.998, 24.529], [5.666, 4.44, 24.481], [4.872, 4.896, 18.64], [7.482, 5.625, 18.953], [7.417, 3.143, 24.105], [3.917, 1.672, 22.715], [3.651, 2.609, 19.216], [3.917, 6.92, 22.718], [7.415, 4.395, 22.521], [2.164, 4.438, 24.481], [7.341, 4.203, 20.415], [9.168, 5.808, 23.006], [3.757, 9.237, 20.374], [5.718, 2.972, 20.759], [6.051, 1.361, 13.115], [3.714, 10.236, 16.764], [4.087, 4.183, 20.39], [9.167, 4.437, 24.478], [7.008, 2.997, 18.612], [5.699, 6.8, 19.048], [5.668, 9.689, 24.478], [0.246, 4.458, 20.305], [9.094, 6.997, 19.034], [3.917, 3.143, 24.106], [7.334, 0.435, 18.948], [6.067, 6.406, 16.904], [8.884, 5.144, 14.48], [5.246, 1.391, 17.077], [6.002, 6.992, 14.196], [9.018, 1.595, 19.087], [7.057, 8.255, 16.213], [2.638, 3.305, 17.036], [9.012, 7.824, 12.213], [6.332, 1.297, 15.367], [3.839, 7.569, 18.856], [7.524, 10.233, 15.719], [8.629, 4.557, 16.882], [4.314, 0.597, 14.831], [9.148, 5.634, 20.856], [0.319, 3.792, 15.768], [10.351, 9.398, 14.058], [0.045, 10.132, 16.313], [3.967, 0.708, 12.925], [4.106, 10.354, 18.764], [2.338, 8.672, 16.733], [3.949, 6.639, 15.59]]}, "structure_after_r2SCAN": {"cell_angstrom": [10.5, 10.5, 30.0], "elements": "O O O O O Si O Si O O O O Si O Si O Si O Si O O O O Si O Si Si Si O Si O O O Si O Si Si O Si Si O O Si O O Si O Si O O O O O O O Si Si O O O O Si O O O O O O Si O O Si O O O O Hf O Hf Hf Hf Hf O O O O O O O Hf O O O O O O Hf O Hf Hf O O O O O O Hf O O O O Hf O Hf O O O Hf O Hf O O O O Hf O O O O O Hf Hf Hf O O Hf Hf O O Hf O Hf Hf Hf O O Ac O O Zr Zr Ac O Zr O O O O O O O Ac Zr O O Ac", "tags": "1110100010101001100111111110100100011111110100100011001110100000010000101121112222212122212111212212111121221121212122222211221222121111121121121111111111111111111111", "positions_angstrom": [[3.317, 2.264, 9.931], [2.564, 7.757, 10.162], [5.818, 5.404, 12.153], [7.817, 4.798, 8.235], [1.71, 4.303, 11.181], [1.522, 1.25, 6.485], [5.402, 3.393, 7.978], [4.64, 0.647, 6.616], [0.958, 5.762, 16.382], [2.52, 8.545, 5.665], [4.463, 4.697, 10.001], [1.077, 5.396, 6.965], [4.12, 0.884, 9.547], [9.558, 6.74, 8.197], [8.636, 4.002, 7.079], [9.448, 0.803, 9.254], [2.545, 7.956, 11.763], [3.071, 0.876, 6.371], [10.462, 2.067, 8.838], [3.04, 9.382, 12.281], [1.02, 7.672, 12.255], [7.492, 6.659, 9.934], [6.346, 3.026, 11.198], [0.032, 4.174, 11.147], [9.897, 4.363, 12.581], [10.102, 8.53, 12.477], [6.394, 1.462, 11.67], [1.106, 8.886, 6.382], [6.116, 7.982, 11.663], [4.436, 5.568, 5.983], [0.708, 10.421, 5.922], [0.133, 2.746, 10.28], [4.964, 9.688, 5.982], [10.241, 6.297, 6.777], [1.336, 2.779, 5.879], [8.56, 3.21, 16.622], [5.332, 6.904, 12.608], [7.885, 0.949, 11.412], [5.19, 4.157, 11.36], [8.883, -0.003, 10.527], [3.672, 6.929, 12.424], [9.736, 5.156, 10.12], [2.011, 4.146, 6.511], [10.048, 9.828, 11.461], [1.316, 8.785, 8.009], [4.153, 4.334, 8.463], [2.118, 1.742, 12.208], [5.995, 3.208, 6.454], [0.04, 7.7, 5.999], [4.352, 5.691, 7.604], [5.804, 3.016, 15.203], [7.853, 1.712, 16.558], [7.597, 3.036, 6.348], [9.241, 5.176, 6.11], [3.0, 10.231, 9.538], [2.631, 2.973, 11.317], [7.58, 7.904, 10.942], [9.753, 3.099, 7.82], [7.902, 9.251, 10.109], [5.626, 4.54, 5.589], [3.855, 8.33, 7.904], [4.02, 8.399, 6.274], [4.667, 7.1, 5.538], [5.421, 1.825, 5.85], [1.115, 1.322, 8.03], [5.157, 0.684, 10.815], [2.792, 3.655, 7.865], [5.012, 0.698, 8.2], [2.661, 8.774, 8.926], [3.067, 4.83, 5.469], [3.983, 3.416, 12.162], [8.626, 5.834, 9.165], [-1.075, 0.345, 18.484], [-1.237, 3.125, 18.123], [0.916, 1.765, 24.138], [4.396, 0.081, 20.519], [4.257, 1.37, 18.942], [4.429, 8.085, 20.166], [6.166, 8.162, 23.711], [0.914, 5.576, 22.616], [-0.834, 8.164, 23.714], [-0.834, 2.912, 23.713], [6.166, 6.689, 22.323], [7.873, 0.133, 20.499], [-0.835, 9.414, 22.129], [7.88, 8.14, 20.021], [-0.834, 1.441, 22.324], [4.417, 7.018, 24.137], [-0.834, 4.164, 22.131], [6.113, 9.274, 20.005], [7.914, 9.456, 24.084], [1.165, 0.865, 16.088], [0.953, 4.75, 20.268], [-0.857, 5.765, 18.517], [7.915, 1.765, 24.137], [7.861, 7.187, 16.257], [2.666, 8.162, 23.714], [6.165, 1.44, 22.323], [5.264, 4.257, 16.738], [4.415, 5.576, 22.615], [4.04, 8.712, 15.855], [7.865, 2.893, 20.222], [4.447, 5.418, 20.486], [6.068, 8.051, 18.153], [0.915, 7.016, 24.14], [0.943, -0.065, 20.516], [4.415, 0.327, 22.613], [7.916, 7.016, 24.139], [0.742, 8.033, 19.824], [9.47, 8.331, 18.044], [2.664, 4.162, 22.132], [-0.806, 9.434, 19.929], [6.165, 9.413, 22.127], [0.681, 7.139, 17.879], [2.664, 9.412, 22.13], [3.499, 4.276, 15.637], [0.913, 9.457, 24.088], [0.915, 0.327, 22.614], [-0.834, 6.69, 22.324], [7.916, 0.328, 22.612], [4.415, 1.766, 24.138], [4.415, 4.208, 24.09], [3.652, 4.686, 18.233], [6.282, 5.438, 18.54], [6.165, 2.912, 23.714], [2.666, 1.44, 22.324], [2.428, 2.412, 18.871], [2.665, 6.689, 22.327], [6.163, 4.163, 22.13], [0.912, 4.207, 24.09], [6.151, 4.044, 20.032], [7.916, 5.577, 22.614], [2.511, 9.042, 20.039], [4.505, 2.81, 20.403], [5.803, 1.121, 13.137], [2.694, 10.152, 16.449], [2.861, 3.993, 20.002], [7.915, 4.206, 24.087], [5.906, 2.849, 18.291], [4.499, 6.624, 18.723], [4.416, 9.458, 24.087], [-1.005, 4.283, 19.906], [7.92, 6.841, 18.492], [2.666, 2.912, 23.715], [6.114, 0.26, 18.588], [4.941, 6.295, 16.57], [8.809, 5.536, 14.546], [4.177, 1.297, 16.871], [5.756, 7.097, 14.121], [7.797, 1.428, 18.83], [6.026, 8.11, 16.014], [1.585, 3.224, 16.636], [8.796, 7.591, 12.006], [5.662, 1.182, 15.51], [2.657, 7.297, 18.416], [6.776, 9.91, 15.537], [7.503, 4.423, 16.428], [3.665, 0.543, 14.656], [7.924, 5.436, 20.434], [-0.786, 3.492, 15.525], [9.924, 8.788, 14.022], [-0.927, 9.982, 16.11], [3.701, 0.655, 12.783], [2.948, 10.171, 18.436], [1.272, 8.6, 16.501], [2.916, 6.586, 15.263]]}, "run_times": ["melt and quench of 2 cells with the learned potential PET-MAD, 64 runs (166 atoms): 3,029 to 5,940 s each on 4 vCPUs (AMD EPYC, Intel Xeon).", "r²SCAN relaxation, 128 runs (166 atoms): 300 to 3,095 s each on 16 vCPUs (AMD EPYC, Intel Xeon).", "HSE06 single point, 4 runs (166 atoms): 790 to 1,558 s each on 16 vCPUs (AMD EPYC, Intel Xeon)."]}